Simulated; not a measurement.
{"formula": "CuNi3O4", "space_group": "Cmmm", "property": "electronic permittivity and Born charges", "method": {"name": "HSE06 perturbation theory, with the ions held, on the structure from r²SCAN+U (U = 2.4 eV on Ni), in its magnetic order and averaged over that order's domains", "program": "dft", "known_error": "In our tests of HSE06 on 15 magnetic insulators, beside four in which it gave no value or didn't finish, the electronic permittivity was typically 6% from the measured one, and no crystal's mean error was much over 10%, except in two compounds of Eu, whose values were 20 and 51% too high."}, "notes": ["The indices and the reflectance, at normal incidence, hold well below the gap and above the vibrations, and the polarisability is by Clausius and Mossotti's relation. A single permittivity is a mean over directions, and the single index and the reflectance follow from the mean electronic permittivity. The principal indices are listed lowest first, and the birefringence is their spread.", "Tensors have x along a and y in the plane of a and b, and a Born tensor is that of the atom at its site's listed position, with a row for each direction of the field. An element's sites are numbered in the structure's order.", "The structure's stability wasn't tested in HSE06.", "The remaining notes are on the crystal's structure and ground state.", "r²SCAN binds monovalent Cu in oxides too weakly against divalent Cu and the metal, by about 0.1 eV for each Cu atom in our test against measurement. So it makes Cu₂O unstable against CuO and Cu, though the real one is stable.", "r²SCAN+U can choose the wrong magnetic order, or give one to a crystal that really has none."], "caution": "Some of these results are doubtful; see the notes after them.", "values": {"electronic_permittivity": 5.39, "refractive_index": 2.32, "principal_refractive_indices": [2.206, 2.36, 2.392], "birefringence": 0.186, "reflectance_below_the_gap": 0.158, "electronic_polarisability_Å3_per_formula_unit": 10.5, "electronic_permittivity_tensor": [[5.57, 0, 0], [0, 4.87, 0], [0, 0, 5.72]], "born_charges_e": [{"site": "Cu", "mean": 2.22, "tensor": [[2.19, 0, 0], [0, 1.79, 0], [0, 0, 2.67]]}, {"site": "Ni1", "mean": 2.21, "tensor": [[2.32, 0, 0], [0, 2.16, 0], [0, 0, 2.14]]}, {"site": "Ni2", "mean": 2.2, "tensor": [[2.19, -0.05, 0], [-0.11, 2.19, 0], [0, 0, 2.22]]}, {"site": "O1", "mean": -2.22, "tensor": [[-2.19, 0, 0], [0, -2.12, 0], [0, 0, -2.34]]}, {"site": "O2", "mean": -2.19, "tensor": [[-2.25, 0, 0], [0, -2.04, 0], [0, 0, -2.29]]}]}, "structure": {"cell": {"a": 5.825, "b": 8.785, "c": 2.901}, "sites": [["Cu", "2a", 0, 0, 0], ["Ni", "2b", 0.5, 0, 0], ["Ni", "4f", 0.25, 0.25, 0.5], ["O", "4h", 0.236, 0, 0.5], ["O", "4i", 0, 0.2718, 0]], "relaxed_in": "r²SCAN+U (U = 2.4 eV on Ni)", "starting_structure": "a calculated one from the Materials Project"}, "ground_state": {"method": "r²SCAN+U", "program": "dft", "energy_above_hull_meV_per_atom": 48, "magnetic_order": "antiferromagnetic", "kind_of_order_is_decided_in_this_method": false}, "notes_on_the_results": {"notes": ["Where the gap without exact exchange is narrow or closed, as it is here, HSE06's electronic permittivity can be far off.", "The remaining notes are on the crystal's structure and ground state.", "The magnetic order is undecided, since the lowest states are too close to rank with confidence.", "The gap depends on the order: in r²SCAN+U and on the same k-points, another state, with a net moment of 1.0 μB per formula unit, has a gap that is 0.07 eV narrower.", "The crystal has moments on Cu, which has no U, and in our tests on such compounds the gap in r²SCAN+U was typically a third of HSE06's."]}, "run_times": {"this_property": ["HSE06 single point (16 atoms, 60 k-points, spin-polarised): 35 s on 16 vCPUs (AMD EPYC).", "HSE06 DFPT permittivity and Born charges with their ground state (16 atoms, 60 k-points, further k-points of its own for the field's response, spin-polarised): 3.8 min on 32 vCPUs (AMD EPYC).", "Together these used 2.2 vCPU-hours."]}}